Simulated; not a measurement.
{"title": "H₂O forming from OH and a neighbouring OH, on bare anatase TiO₂(101) (after 2 HF)", "sort": "an anion's removal by a neighbour's proton", "process": "chemical etching, by neutral molecules or atoms in a vacuum, with no ions, light or solvent", "equation": "*OH + *OH → *O + H₂O(g)", "notation": "A star marks an atom that is bound to the rest of the solid, a dot a dangling bond, and (g) one molecule or atom in the gas.", "surface": "bare anatase TiO₂(101). The surface had already been through *Ti + *O + HF(g) → *Ti–F + *O–H. Then came *Ti + *O + HF(g) → *Ti–F + *O–H. Each earlier step gave the lowest such product that a search found, whatever its barrier. Their halogens were then tried in other places nearby, which gave no form over 0.1 eV lower.", "series": [{"series": "An anion takes a neighbour's proton and leaves (the earlier steps: 2 × HF)", "what_changes": "the surface and its site", "here": "bare anatase TiO₂(101); OH"}], "method": {"slab": "The slab was cut from the bulk crystal, with 4 corrugated layers, of which the lowest is held. Its back is bare and relaxed. For this record DFT relaxed all but the 36 held atoms of the slab's 148 (Ti₄₈H₂O₉₆F₂), in a periodic cell of 11.33 by 10.25 Å at 90° (1.16 nm²) that is 27.5 Å high.", "dft": "Plane-wave PAW DFT, with a cutoff of 570 eV (around which the plane waves fade out), the Γ point alone, Gaussian smearing of 0.01 eV and a dipole correction. Each gas is one molecule in a box, at the same cutoff. Structures were converged on r²SCAN+rVV10's own forces, to 0.03 eV/Å unless a doubt says otherwise, by our optimiser, in which a learned potential only chooses the next point. Each energy is then a single point with a search for lower electronic states, magnetic ones included. The values in HSE06-D3(BJ), rev-vdW-DF2, RPBE and ωB97M-V are such single points on r²SCAN+rVV10's structures, and not those methods' own minima or saddles. RPBE has no dispersion term, so can put a state that dispersion binds, as it does a large adsorbed molecule, far too high.", "search": "Paths were searched with the potential PET-MAD (PET-MAD-S 1.6, learned from r²SCAN without spin), with D3(BJ) added. From 2 choices of reacting atoms it relaxed 97 poses with the bonds half made, tried to climb from 3 of them to saddles, and drove the bonds from 10 other starts, and found 13 paths, repeats included. 3 of the lowest paths were then tried in DFT. The record gives the lowest, preferring those without side reactions. Each saddle has a negative curvature in DFT, and was followed down on both sides. A lower path, or another reaction altogether, may exist. Beside those counts, a second search from 24 new starts, with another learned potential, offered DFT one further path. The lowest product was also sought by a second search, from new starts. DFT also relaxed another form of the surface before the step, which was built from another halogen's case.", "zero_point_terms": "They are harmonic, from the vibrations of 17 atoms at and around the reacting bonds, with all the others held.", "warnings": "The optimiser's points go through the program's interface for dynamics, which can warn of a trajectory's energy whenever the search jumps to an unrelated structure. A real change of electronic state at a given structure shows against its single point, and is then listed as a doubt."}, "known_errors": ["This sort of step hasn't been checked against measurements. Where 17 saddles from the same search were set against experiments, mostly for small molecules on silicon and metals, r²SCAN+rVV10's energy from the gas was off by 0.38 eV on average (70% of their mean size), and too low in 16.", "In a random 44 steps with a whole barrier, a harder search from another seed moved that by a mean 0.04 eV (3%), and lowered no highest saddle by over 0.05 eV, but in two it found only a barrier 0.3 or 0.5 eV (5 or 48%) higher. Of eight with a partial or stray path, it lowered one by 1.05 eV (75% of those barriers' mean). Of 11 with no barrier, it gave a saddle in one. ", "Energies are electronic ones, extrapolated to no smearing, with no zero-point, thermal or entropy terms and no spin–orbit coupling. They hold for this slab and coverage, and the slab's size wasn't varied for this case.", "A surface that earlier steps prepared may not be in its lowest form. "], "reacting_bonds": {"mechanism_searched": "A proton moves from OH to OH, which leaves as H₂O.", "site_and_mechanism": "directly", "bonds_to_form": ["O142–H146"], "bonds_to_break": ["O139–H146"], "bonds_free_to_break_or_stay": ["O142–Ti118", "O142–Ti136"]}, "outcome": "One saddle was found on the path. The step's largest rise is from the surface before the step to the products apart. Once what leaves is taken away, F147 moves by 2.1 Å and bonds to Ti118. No path with both motions was calculated, and one may rise higher.", "values": [{"quantity": "barrier", "definition": "The energy of the saddle less that of the surface before the step.", "eV": {"r²SCAN+rVV10": 0.64, "HSE06-D3(BJ)": 0.72, "rev-vdW-DF2": 0.58, "RPBE": 0.7, "ωB97M-V": 0.82}, "agreement": "The slab's 4 methods with dispersion span 0.24 eV, or 38% of r²SCAN+rVV10's value.", "zero_point_term_to_add_eV": {"r²SCAN+rVV10": -0.07}}, {"quantity": "reverse barrier", "definition": "The energy of the saddle less that of the path's end.", "eV": {"r²SCAN+rVV10": 0.29, "HSE06-D3(BJ)": 0.38, "rev-vdW-DF2": 0.27, "RPBE": 0.39, "ωB97M-V": 0.42}, "agreement": "The slab's 4 methods with dispersion span 0.15 eV, or 52% of r²SCAN+rVV10's value.", "zero_point_term_to_add_eV": {"r²SCAN+rVV10": -0.11}}, {"quantity": "largest rise", "definition": "Each method's own largest rise from one state to a later one, between the reactants and the products, among the states that it calculated. In r²SCAN+rVV10 it's from the surface before the step to the products apart. In r²SCAN+rVV10 its surface after the step lies 0.18 eV above the lowest product found, so a better way to the gas may need up to that much less.", "eV": {"HSE06-D3(BJ)": 1.14, "rev-vdW-DF2": 0.97, "RPBE": 0.7}, "zero_point_term_to_add_eV": {"r²SCAN+rVV10": -0.07}}, {"quantity": "reaction energy"}, {"quantity": "reaction energy to the lowest product found"}, {"quantity": "reaction energy before anything leaves"}, {"quantity": "desorption energy of what leaves", "definition": "The energy of the products apart less that of the path's end. It includes the surface's relaxation afterwards, and no barrier to it was searched for. In r²SCAN+rVV10 its surface after the step lies 0.18 eV above the lowest product found, so a better way to the gas may need up to that much less.", "eV": {"r²SCAN+rVV10": 0.82, "HSE06-D3(BJ)": 0.8, "rev-vdW-DF2": 0.67, "RPBE": 0.11, "ωB97M-V": 0.78}, "agreement": "The slab's 4 methods with dispersion agree on the sign, and span 0.15 eV, or 18% of r²SCAN+rVV10's value. RPBE, without dispersion, has the same sign as r²SCAN+rVV10.", "zero_point_term_to_add_eV": {"r²SCAN+rVV10": -0.11}}, {"quantity": "reaction energy, from a lower form of the surface"}], "rate_constants": {"about": "log₁₀ of rates in s⁻¹ over one saddle at one site, by harmonic transition-state theory. Each takes its method's energies, and r²SCAN+rVV10's quantum vibrations of the atoms that the zero-point terms cover, with those under 50 cm⁻¹ raised to that. The spread is that of the methods with dispersion. It isn't the whole error, since tunnelling, other paths, anharmonic motion and the other atoms' entropy are left out. None is given where a barrier is too low for the theory, or from a molecule that the method binds by under 3kT. They haven't been checked against measurements, and aren't rates of growth or etching.", "tables": [{"of": "From the surface before the step over the saddle. The products lie above this saddle, so the whole step can be far slower.", "rates": [{"celsius": 25, "log10_per_second": {"r²SCAN+rVV10": 2.6, "HSE06-D3(BJ)": 1.3, "rev-vdW-DF2": 3.7, "RPBE": 1.7, "ωB97M-V": -0.4}, "spread_in_decades": 4.1}, {"celsius": 250, "log10_per_second": {"r²SCAN+rVV10": 6.6, "HSE06-D3(BJ)": 5.9, "rev-vdW-DF2": 7.3, "RPBE": 6.1, "ωB97M-V": 4.9}, "spread_in_decades": 2.4}, {"celsius": 600, "log10_per_second": {"r²SCAN+rVV10": 8.8, "HSE06-D3(BJ)": 8.3, "rev-vdW-DF2": 9.1, "RPBE": 8.4, "ωB97M-V": 7.7}, "spread_in_decades": 1.4}]}, {"of": "Backwards from the path's end over the saddle.", "rates": [{"celsius": 25, "log10_per_second": {"r²SCAN+rVV10": 9.0, "HSE06-D3(BJ)": 7.5, "rev-vdW-DF2": 9.3, "RPBE": null, "ωB97M-V": 6.7}, "spread_in_decades": 2.6}, {"celsius": 250, "log10_per_second": {"r²SCAN+rVV10": 10.3, "HSE06-D3(BJ)": 9.4, "rev-vdW-DF2": 10.5, "RPBE": null, "ωB97M-V": 9.0}, "spread_in_decades": 1.5}, {"celsius": 600, "log10_per_second": {"r²SCAN+rVV10": 11.0, "HSE06-D3(BJ)": 10.5, "rev-vdW-DF2": 11.1, "RPBE": null, "ωB97M-V": 10.2}, "spread_in_decades": 0.9}]}]}, "states": {"about": "All of these are r²SCAN+rVV10's, unless a key names another method. An atom's number is its place in the cell, and a bonded neighbour is any atom within about 1.3 times the sum of the covalent radii, which at a saddle can be a mere contact. Energies count from the surface before the step, with any arriving gas far away. An imaginary wavenumber is from DFT's curvature along a direction that the optimiser's model gave, so its size is a lower limit. Stiff vibrations are the harmonic ones above 1300 cm⁻¹, of the atoms around the reacting bonds alone. A slab's gap and edges are those of the whole thin slab at its k-points, surface states and underside included, so they aren't the material's own. Where a molecule has no bound empty level, its LUMO is a state of its box. The dipole is the whole cell's, and is positive where its positive end is on top.", "in_order": [{"state": "the surface before the step", "is": "a minimum", "energy_eV": 0.0, "lengths_Å": {"O142–H146": 3.11, "O139–H146": 0.97, "O142–Ti118": 1.98, "O142–Ti136": 2.01}, "stiff_vibrations_per_cm": [3778, 3839], "bonded_neighbours_Å": {"Ti118": "O106 1.90, O124 1.92, O121 1.94, O112 1.95, O142 1.98, O132 2.01", "Ti136": "F147 1.78, O126 1.95, O127 1.96, O130 1.98, O142 2.01, O112 2.02", "O139": "H146 0.97, Ti133 1.98, Ti115 2.06", "O142": "H148 0.96, Ti118 1.98, Ti136 2.01", "H146": "O139 0.97"}, "bader_charges_e": {"Ti118": 2.38, "Ti136": 2.41, "O139": -1.23, "O142": -1.22, "H146": 0.62}, "gap_eV": {"r²SCAN+rVV10": 2.89, "HSE06-D3(BJ)": 4.03}, "band_edges_from_the_vacuum_eV": {"r²SCAN+rVV10": {"highest_filled": -7.95, "lowest_empty": -5.06}, "HSE06-D3(BJ)": {"highest_filled": -8.72, "lowest_empty": -4.69}}, "dipole_e_Å": -0.07, "angles_deg": {"Ti136–O142–Ti118": 105}}, {"state": "the path's start", "is": "a minimum", "energy_eV": 0.0, "lengths_Å": {"O142–H146": 3.1, "O139–H146": 0.97, "O142–Ti118": 1.98, "O142–Ti136": 2.01}}, {"state": "the saddle", "is": "a saddle", "energy_eV": 0.64, "lengths_Å": {"O142–H146": 1.21, "O139–H146": 1.27, "O142–Ti118": 2.17, "O142–Ti136": 2.24}, "angles_deg": {"O139–H146–O142": 174, "Ti118–O142–H146": 111, "Ti136–O142–H146": 108}, "imaginary_wavenumber_per_cm": 928, "stiff_vibrations_per_cm": [1312, 1550, 3773], "bonded_neighbours_Å": {"Ti118": "O106 1.86, O121 1.92, O124 1.93, O112 1.94, O132 1.99, O142 2.17", "Ti136": "F147 1.79, O126 1.90, O127 1.92, O112 1.95, O130 2.01, O142 2.24", "O139": "Ti133 1.92, Ti115 1.95", "O142": "H148 0.97, H146 1.21, Ti118 2.17, Ti136 2.24", "H146": "O142 1.21"}, "bader_charges_e": {"Ti118": 2.35, "Ti136": 2.38, "O142": -1.24, "H146": 0.64}, "gap_eV": {"r²SCAN+rVV10": 2.89, "HSE06-D3(BJ)": 4.03}, "dipole_e_Å": -0.18}, {"state": "the path's end", "is": "a minimum", "energy_eV": 0.36, "lengths_Å": {"O142–H146": 0.99, "O139–H146": 3.12, "O142–Ti118": 2.18, "O142–Ti136": 2.66}, "stiff_vibrations_per_cm": [1653, 3226, 3772], "bonded_neighbours_Å": {"Ti118": "O106 1.85, O121 1.90, O124 1.93, O112 1.93, O132 1.98, O142 2.18", "Ti136": "F147 1.80, O126 1.85, O112 1.90, O127 1.91, O130 2.02", "O139": "Ti133 1.82, Ti115 1.84", "O142": "H148 0.97, H146 0.99, Ti118 2.18", "H146": "O142 0.99"}, "bader_charges_e": {"Ti118": 2.36, "Ti136": 2.36, "O139": -1.04, "O142": -1.26, "H146": 0.68}, "gap_eV": {"r²SCAN+rVV10": 2.88, "HSE06-D3(BJ)": 4.02}, "dipole_e_Å": -0.15}, {"state": "the surface after the step", "is": "a minimum", "bonded_neighbours_Å": {"Ti118": "O121 1.87, O106 1.88, O132 1.93, O124 1.94, O112 2.10, F147 2.05", "Ti136": "O112 1.77, O126 1.90, O127 1.91, O130 1.96, F147 1.96", "O139": "Ti133 1.81, Ti115 1.84"}, "bader_charges_e": {"Ti118": 2.37, "Ti136": 2.33, "O139": -1.03}, "gap_eV": {"r²SCAN+rVV10": 2.89, "HSE06-D3(BJ)": 4.02}, "band_edges_from_the_vacuum_eV": {"r²SCAN+rVV10": {"highest_filled": -8.19, "lowest_empty": -5.3}, "HSE06-D3(BJ)": {"highest_filled": -8.95, "lowest_empty": -4.92}}, "dipole_e_Å": -0.22, "other_bonds_since_the_reactants": "Ti118–F147 formed"}, {"state": "the leaving gas", "is": "a molecule of H₂O", "lengths_Å": {"O142–H146": 0.96}, "stiff_vibrations_per_cm": [1642, 3812, 3911], "bonded_neighbours_Å": {"O142": "H148 0.96, H146 0.96", "H146": "O142 0.96"}, "bader_charges_e": {"O142": -1.14, "H146": 0.57}, "homo_lumo_gap_eV": {"r²SCAN+rVV10": 7.22, "HSE06-D3(BJ)": 7.97}}]}, "structures": {"about": "Positions in Å of the reacting groups and the atoms that hold them, with the vacuum along +z. The minima and saddles are r²SCAN+rVV10's. The slab is periodic in its plane, so two bonded atoms may be printed a cell apart.", "the path's start": "O106 9.41 4.29 15.36; O112 9.43 2.10 16.57; Ti115 13.16 4.00 17.21; Ti118 9.41 3.94 17.23; O121 11.32 4.31 17.31; O124 7.53 4.26 17.36; O126 9.44 -0.84 17.41; O127 11.37 0.60 18.10; O130 7.50 0.59 18.08; O132 9.39 5.73 18.14; Ti133 13.21 1.01 17.86; Ti136 9.45 0.94 18.22; O139 13.12 2.74 18.84; O142 9.49 2.84 18.88; H146 12.52 3.02 19.54; F147 9.42 0.53 19.95; H148 9.47 3.10 19.80", "the saddle": "O106 9.36 4.29 15.35; O112 9.41 2.13 16.62; Ti115 13.15 3.95 17.25; Ti118 9.47 3.99 17.18; O121 11.34 4.44 17.15; O124 7.58 4.19 17.49; O126 9.42 -0.85 17.41; O127 11.35 0.55 18.04; O130 7.49 0.59 18.02; O132 9.40 5.74 18.12; Ti133 13.21 1.07 17.87; Ti136 9.47 0.90 18.13; O139 12.70 2.72 18.69; O142 10.24 2.87 18.88; H146 11.44 2.82 18.85; F147 9.29 0.73 19.90; H148 10.01 3.09 19.79", "the path's end": "O106 9.39 4.29 15.34; O112 9.44 2.14 16.69; Ti115 13.20 3.87 17.36; Ti118 9.45 4.02 17.17; O121 11.33 4.29 17.32; O124 7.56 4.23 17.45; O126 9.45 -0.87 17.39; O127 11.38 0.58 18.10; O130 7.49 0.57 18.01; O132 9.41 5.80 18.01; Ti133 13.24 1.09 17.93; Ti136 9.49 0.84 18.07; O139 13.18 2.70 18.78; O142 9.73 3.24 19.18; H146 10.40 3.85 19.61; F147 9.29 0.83 19.86; H148 9.12 2.93 19.87"}, "run_times": ["search for the lowest product with the learned potential PET-MAD and D3(BJ), 3 runs (146 to 148 atoms): 314 to 795 s each on 16 vCPUs (AMD EPYC).", "r²SCAN+rVV10 relaxation, with the learned potential PET-MAD choosing the steps, 13 runs (144 to 148 atoms): 46 to 110 s each on 16 vCPUs (AMD EPYC, Intel Xeon, Intel Xeon 6975P-C).", "r²SCAN+rVV10 single point, with a search for lower electronic states, 18 runs (144 to 148 atoms): 87 to 410 s each on 16 vCPUs (AMD EPYC, AMD EPYC 9755, Intel Xeon).", "r²SCAN+rVV10 relaxation of a molecule in the DFT code, with the learned potential PET-MAD choosing the steps, 2 runs (2 to 3 atoms): 11 to 18 s each on 8 vCPUs (AMD EPYC).", "r²SCAN+rVV10 single point of a molecule in the DFT code, with a search for lower electronic states, 2 runs (2 to 3 atoms): 17 to 30 s each on 8 vCPUs (AMD EPYC, Intel Xeon).", "relaxations with the learned potential PET-MAD and D3(BJ), 3 runs (145 to 148 atoms): 282 to 673 s each on 8 vCPUs (AMD EPYC, Intel Xeon).", "search for the step's paths with the learned potential PET-MAD and D3(BJ) (148 atoms): 980 s on 16 vCPUs (Intel Xeon).", "starts for a second search with the learned potential PET-MAD and D3(BJ) (148 atoms): 439 s on 8 vCPUs (Intel Xeon).", "searches for saddles and their ends with a learned potential, and not DFT (148 atoms): 31 s on one shared H100.", "single points on a second search's paths with the learned potential PET-MAD and D3(BJ) (148 atoms): 71 s on 4 vCPUs (Intel Xeon).", "r²SCAN+rVV10 search for saddles and their ends in the DFT code, with the learned potential PET-MAD choosing the steps (148 atoms): 729 s on 16 vCPUs (Intel Xeon).", "first guesses at the step's saddles with the learned potential PET-MAD and D3(BJ) (148 atoms): 468 s on 16 vCPUs (Intel Xeon).", "relaxations with a learned potential, and not DFT (145 atoms): 9 s on one shared H100.", "checks of the proposed structures with the learned potential PET-MAD and D3(BJ) (148 atoms): 52 s on 8 vCPUs (AMD EPYC).", "rev-vdW-DF2 single point, with a search for lower electronic states, 3 runs (145 to 148 atoms): 55 to 461 s each on 16 vCPUs (AMD EPYC, AMD EPYC 9755, Intel Xeon).", "RPBE single point, with a search for lower electronic states, 3 runs (145 to 148 atoms): 84 to 87 s each on 16 vCPUs (Intel Xeon, Intel Xeon 6975P-C).", "HSE06-D3(BJ) single point, with a search for lower electronic states, 3 runs (145 to 148 atoms): 18 to 22 s each on one H100.", "ωB97M-V single point, with a search for lower electronic states, 2 runs (145 to 148 atoms): 35 to 60 s each on one H100.", "rev-vdW-DF2 single point of a molecule in the DFT code, with a search for lower electronic states (3 atoms): 9 s on 8 vCPUs (AMD EPYC).", "RPBE single point of a molecule in the DFT code, with a search for lower electronic states (3 atoms): 9 s on 8 vCPUs (Intel Xeon).", "HSE06-D3(BJ) single point of a molecule in the DFT code, with a search for lower electronic states (3 atoms): 15 s on 8 vCPUs (Intel Xeon).", "ωB97M-V single point of a molecule in the DFT code, with a search for lower electronic states (3 atoms): 24 s on 8 vCPUs (AMD EPYC).", "ωB97M-V single point, with a search for lower electronic states (148 atoms): 36 s on one H200.", "rev-vdW-DF2 single points on 3 structures in the DFT code, with a search for lower electronic states (148 atoms): 172 s on 16 vCPUs (AMD EPYC).", "RPBE single points on 3 structures in the DFT code, with a search for lower electronic states (148 atoms): 143 s on 16 vCPUs (Intel Xeon).", "HSE06-D3(BJ) single points on 3 structures in the DFT code, with a search for lower electronic states (148 atoms): 49 s on one H200.", "ωB97M-V single points on 3 structures in the DFT code, with a search for lower electronic states (148 atoms): 111 s on one H200.", "r²SCAN+rVV10 force constants by finite differences in the DFT code, 4 runs (145 to 148 atoms): 751 to 1,034 s each on 16 vCPUs (AMD EPYC, Intel Xeon).", "r²SCAN+rVV10 force constants by finite differences in the DFT code (3 atoms): 47 s on 8 vCPUs (Intel Xeon)."]}